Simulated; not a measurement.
{"formula": "BaPtInSn2", "space_group": "Imm2", "property": "Mössbauer parameters", "of": {"nucleus": "119Sn"}, "method": {"name": "r²SCAN", "program": "dft", "known_error": "In our tests its isomer shifts missed 27 measured ones by 0.12 mm/s on average, and its splittings were typically a quarter off, and too large for tin(II)."}, "notes": ["The parameters are for atoms at rest. Velocities are for the γ ray of 23.87 keV. The splitting has the sign of eQVzz, for the excited level's tabulated quadrupole moment Q of −132 mb (Stone, IAEA, INDC(NDS)-0833, 2021). A site's number counts its element's sites in the structure's order.", "The isomer shift is against CaSnO₃ or SnO₂, from the density at the nucleus by a straight line that is fitted to the measured shifts of 27 sites. How well it ranks similar crystals hasn't been tested.", "Spin–orbit coupling is left out, which can move the gradients at and beside Pt, In and Sn. In our tests it moved some heavy elements' by next to nothing, and Bi's in Bi₂Se₃ by over half.", "Where the asymmetry is near 1, the signs and Vzz's axis say little."], "structure": {"cell": {"a": 4.819, "b": 4.938, "c": 11.388}, "sites": [["Ba", "2a", 0, 0, 0], ["Pt", "2a", 0, 0, 0.352], ["In", "2b", 0, 0.5, 0.2525], ["Sn", "2a", 0, 0, 0.5836], ["Sn", "2b", 0, 0.5, 0.7499]], "relaxed_in": "r²SCAN", "starting_structure": "a guess, made by putting other elements into another crystal's structure, and relaxing or resizing it with learned potentials"}, "values": {"sites": {"Sn1": {"isomer_shift_mm_per_s": 2.16, "quadrupole_splitting_mm_per_s": -0.84, "Vzz_1e21_V_per_m2": 9.12, "asymmetry": 0.82, "Vzz_axis": "along b"}, "Sn2": {"isomer_shift_mm_per_s": 2.11, "quadrupole_splitting_mm_per_s": -1.84, "Vzz_1e21_V_per_m2": 22.1, "asymmetry": 0.1, "Vzz_axis": "along b"}}, "mean_isomer_shift_mm_per_s": 2.13}, "ground_state": {"method": "r²SCAN", "program": "dft", "energy_above_hull_meV_per_atom": 1, "magnetic_order": "none"}, "notes_on_the_results": {"notes": ["By Löwdin's projections, Sn1's valence shell holds 1.40 s and 2.67 p electrons, of which the p orbital along the axis of Vzz holds 0.83 electrons, and the two across it 0.92 each on average; Sn2's valence shell holds 1.43 s and 2.55 p electrons, of which the p orbital along the axis of Vzz holds 0.69 electrons, and the two across it 0.93 each on average. These counts move charge from anions to cations, so they compare only between sites with like neighbours, and to about 0.03 electron. In our tests such counts followed large changes of a gradient, but not always those of about 10%. In a few test crystals an s electron was worth about +3.6 mm/s of shift, and a p electron −0.4."]}, "run_times": {"this_property": ["r²SCAN single point with electric field gradients (5 atoms, 3,200 k-points): 23 s on 16 vCPUs (AMD EPYC).", "r²SCAN single point with electric field gradients (5 atoms, 1,600 k-points): 79 s on 4 vCPUs (Intel Xeon).", "r²SCAN single point (5 atoms, 600 k-points): 32 s on 4 vCPUs (AMD EPYC).", "Together these used 14 vCPU-minutes."]}}